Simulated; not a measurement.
{"formula": "Cs3CdH5", "space_group": "I4/mcm", "property": "large polarons", "method": {"name": "r²SCAN, by Fröhlich's model and Feynman's solution of it, from the band masses, the Born charges and the vibrations at Γ", "program": "dft", "known_error": "In our tests on six simple semiconductors and halides, the electrons' coupling lay within 20% of the value that follows from measurements in five (listed by Devreese, arXiv:cond-mat/0004497) and was half of it in CuCl (whose measured phonon we took from memory), and holes, edges of d or f bands and compounds of Pb, Bi or Po weren't tested."}, "notes": ["Masses are in electron masses, at the polar phonons' energy from each band edge, and α is the Fröhlich coupling. The model leaves out short-range forces, which can trap a carrier whatever its α.", "The remaining notes are on the crystal's structure and ground state.", "The gap in r²SCAN is typically 20 to 30% too narrow, by our tests."], "structure": {"cell": {"a": 8.376, "c": 12.7}, "sites": [["Cs", "4a", 0, 0, 0.25], ["Cs", "8h", 0.1797, 0.6797, 0], ["Cd", "4b", 0, 0.5, 0.25], ["H", "4c", 0, 0, 0], ["H", "16l", 0.1243, 0.6243, 0.3365]], "relaxed_in": "r²SCAN", "starting_structure": "a calculated one from the Materials Project"}, "values": {"electron_frohlich_coupling": null, "electron_polaron_binding_meV": null, "electron_polaron_mass_m_e": null, "hole_frohlich_coupling": 3.5, "hole_polaron_binding_meV": 191, "hole_polaron_mass_m_e": 2.0, "mean_longitudinal_polar_phonon_meV": 52}, "ground_state": {"method": "r²SCAN", "program": "dft", "energy_above_hull_meV_per_atom": 0, "magnetic_order": "none"}, "notes_on_the_results": {"notes": ["ε∞ is 3.08 and ε₀ is 8.41, and 1/ε∞ − 1/ε₀, as a mean over directions, is 0.205. The longitudinal polar modes that screen most lie between 10 and 167 meV. One mean stands for them only roughly.", "Electrons, at Γ: the conductivity mass is 0.86, and α uses ⟨√m⟩² = 1.4. Summed over the polar modes, α is 4.57, and with a mean phonon of 51 meV the length √(ħ/2mω) is 7.3 Å. The polaron is bound by 247 meV, and its mass is 4.1. With the band's anisotropy, the coupling adds to the polaron's mass, to first order, as α = 6.31 would in a round band. By direction and band, the masses run from about 0.55 to 5.1 or more, so one mass stands for them only roughly. The polaron's mass is unsure, since at so strong a coupling it rises steeply with any error in α, and the carrier may trap itself. The conductivity mass and the polaron's mass are unsure, since they depend on how the band is interpolated and averaged between the calculated directions. None of these numbers for the electrons counts as a value, since in some directions their band turns back short of the energy at which its mass is fitted, so that the fitted masses jump from one direction to the next, and since in r²SCAN another valley, or a flat stretch of the band, lies within 0.05 eV of their edge, and the model leaves that out.", "Holes, at Γ: the conductivity mass is 0.91, and α uses ⟨√m⟩² = 0.88. Summed over the polar modes, α is 3.50, and with a mean phonon of 52 meV the length √(ħ/2mω) is 9.2 Å. The polaron is bound by 191 meV, and its mass is 2.0.", "Each band within 0.12 eV of an edge is calculated out to 0.4 Å⁻¹ from it, and interpolated smoothly between the calculated directions. The conductivity mass is from the carriers' mean squared speed in those bands, by Boltzmann's weights. Their kT is set to two fifths of the phonons' energy, so that a parabolic band's current would be carried at that energy.", "For the coupling and the range of masses, a band is taken as a parabola in each direction, which understates α and the polaron's mass where it flattens further out. Where it doesn't reach the phonons' energy, the parabola is fitted where it comes nearest to that, and is rough. In the coupling, a split-off band counts by its Boltzmann factor at 300 K, or is left out if it's over 0.04 eV away and flat in some direction. A polaron's mass is the conductivity mass times the factor that Feynman's whole solution gives for the ellipsoid that best fits its band."]}, "run_times": {"this_property": ["r²SCAN DFPT Γ-point phonons, permittivity and Born charges with their ground state (18 atoms, 3×3×3 k-mesh, further k-points of its own for the field's response): 31 s on 16 vCPUs (AMD EPYC).", "r²SCAN single point with band energies (18 atoms, 3×3×3 k-mesh, bands at 49 k-points): 8 s on 16 vCPUs (AMD EPYC).", "Together these used 10 vCPU-minutes."]}}